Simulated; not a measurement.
{"formula": "BiTiGeO6", "space_group": "P-31c", "property": "electric field gradients and quadrupole couplings", "method": {"name": "r²SCAN", "program": "dft", "known_error": "In our tests on 74 crystals, 83 quadrupole couplings of various elements lay typically 10% from the measured ones, and within 25% four times in five, though small ones can be far off."}, "notes": ["The gradients are for atoms at rest. Vzz is the tensor's principal value of largest size. A coupling is the size of eQVzz/h, for the isotope's tabulated quadrupole moment Q (Stone, IAEA, INDC(NDS)-0833, 2021, and for Bi arXiv:2503.19488). The gradients are calculated with harder PAW data than usual, which can change the gradients at elements other than Bi by about a tenth.", "Spin–orbit coupling is left out, which can move the gradients at and beside Bi. In our tests it moved some heavy elements' by next to nothing, and Bi's in Bi₂Se₃ by over half."], "caution": "Some of these results are doubtful; see the notes after them.", "structure": {"cell": {"a": 5.072, "c": 9.393}, "sites": [["Bi", "2b", 0, 0, 0], ["Ti", "2c", "1/3", "2/3", 0.25], ["Ge", "2d", "2/3", "1/3", 0.25], ["O", "12i", 0.0097, 0.3707, 0.6397]], "relaxed_in": "r²SCAN", "starting_structure": "a calculated one from the Alexandria database"}, "values": {"sites": {"Bi": {"Vzz_1e21_V_per_m2": -6.65, "asymmetry": 0.0, "Vzz_axis": "along c", "isotope": "209Bi", "quadrupole_coupling_size_MHz": 67.9, "highest_NQR_line_MHz": 11.3}, "Ti": {"Vzz_1e21_V_per_m2": 3.07, "asymmetry": 0.0, "isotope": "49Ti", "quadrupole_coupling_size_MHz": 18.3, "highest_NQR_line_MHz": 3.93}, "Ge": {"Vzz_1e21_V_per_m2": 1.17, "asymmetry": 0.0, "isotope": "73Ge", "quadrupole_coupling_size_MHz": 5.54, "highest_NQR_line_MHz": 0.923}, "O": {"Vzz_1e21_V_per_m2": 8.48, "asymmetry": 0.86, "isotope": "17O", "quadrupole_coupling_size_MHz": 5.25, "highest_NQR_line_MHz": 1.42}}}, "ground_state": {"method": "r²SCAN", "program": "dft", "energy_above_hull_meV_per_atom": 85, "magnetic_order": "none"}, "notes_on_the_results": {"notes": ["By Löwdin's projections, Bi's p orbital along the axis of Vzz holds 0.52 electrons, and the two across it 0.49 each on average. These counts move charge from anions to cations, so they compare only between sites with like neighbours, and to about 0.03 electron. In our tests an imbalance of under 0.2 electron followed the gradient poorly.", "At Ti, Ge and O, a coarser mesh of k-points may change the gradient by up to a quarter, or by 0.04 × 10²¹ V/m² where it is small.", "Where the asymmetry is near 1, Vzz's sign and axis say little."]}, "run_times": {"this_property": ["r²SCAN single point with electric field gradients, 2 runs (18 atoms, 800 eV cutoff): 22 s (600 k-points) and 44 s (1,183 k-points) on 16 vCPUs (AMD EPYC).", "r²SCAN single point (18 atoms, 600 k-points): 12 s on 16 vCPUs (AMD EPYC).", "Together these used 21 vCPU-minutes."]}}